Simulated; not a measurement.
{"formula": "TmCo3B2", "space_group": "P6/mmm", "property": "orbital make-up of the electronic states", "method": {"name": "r²SCAN, with Löwdin's projections of the states", "program": "our DFT code", "known_error": "In our tests on 61 crystals, our DFT code and VASP agreed within 0.05 eV on a centre and 1 point on a share nine times in ten, but another choice of orbitals often changes a share by 10 to 60% of itself, and typically moves a centre by 0.1 eV, or by 0.3 for an early metal's d and 0.7 for a metal's p."}, "notes": ["Our DFT code projects the states on free atoms' orbitals, made orthogonal by Löwdin's method, and our own script averages over energy, so counts and shares are approximate.", "A shell's centre is the mean energy of the middle 80% of its filled states, over all its element's atoms, and its marks are the means around their 10% and 90% points. Its count includes its share of the bonds, so a formally empty shell has one too.", "Energies are from the Fermi level, and states are counted down to −12 eV, or −17 for Tm 5d and B 2p. A shell may have gaps between its marks, so its centre is a mean and needn't be a level. Weight in a distant band can pull a mark far out, and the centre too.", "Densities of states are of both spins, and are converged to about 5%, except beside narrow peaks and in dips. Those at the Fermi level are averaged over about 0.1 eV, so beside a steep edge they take in its tail.", "The rest of the states lies in shells that aren't named, such as most elements' outer s, or in no orbital, as between the atoms. Most metals' empty p shells aren't projected on, so their neighbours' counts and shares take in part of that weight.", "The d shell of Tm is wide enough to take in part of the neighbours' states, so its weight in the filled states and at the Fermi level can be too high.", "The remaining notes are on the crystal's structure and ground state.", "Tm is calculated as trivalent, with its 4f electrons held in the core, so their moment and levels are left out. Its PAW file is pslibrary's, regenerated with an added f projector that was set by agreement with VASP.", "r²SCAN puts the magnetic metals Cr, Fe and Co too low in energy beside many of their compounds, so one that has been made can seem unstable, most of all where that element is among its competing phases.", "r²SCAN can give a metal moments that are too large, or that the real one lacks, and can choose the wrong order."], "structure": {"cell": {"a": 4.984, "c": 2.927}, "sites": [["Tm", "1a", 0, 0, 0], ["Co", "3g", 0.5, 0, 0.5], ["B", "2c", "1/3", "2/3", 0]], "relaxed_in": "r²SCAN", "starting_structure": "a measured one from the Crystallography Open Database"}, "values": {"filled_shells": {"Tm 5d": {"electrons_per_atom": 2.3, "centre_eV": -2.92, "lower_mark_eV": -7.7, "upper_mark_eV": -0.7}, "Co 3d": {"electrons_per_atom": 7.8, "centre_eV": -2.13, "lower_mark_eV": -4.5, "upper_mark_eV": -0.7}, "B 2p": {"electrons_per_atom": 2.6, "centre_eV": -4.0, "lower_mark_eV": -6.6, "upper_mark_eV": -1.5}}, "states_at_the_fermi_level_per_eV_per_atom": 0.34, "mean_states_per_eV_per_atom_in_ranges_from_the_fermi_level": {"−1.5 to 0 eV": 1.21, "−0.3 to 0 eV": 0.5, "0 to 0.3 eV": 0.22, "0 to 1.5 eV": 0.44}, "shares_at_the_fermi_level_percent": {"Co 3d": 64, "B 2p": 18, "Tm 5d": 9, "the rest": 9}, "states_at_the_fermi_level_per_eV_per_atom_of_its_element": {"Tm 5d": 0.18, "Co 3d": 0.44, "B 2p": 0.18}}, "ground_state": {"method": "r²SCAN", "program": "our DFT code", "energy_above_hull_meV_per_atom": 8, "magnetic_order_without_4f_moments": "ferrimagnetic", "kind_of_order_is_decided_in_this_method": false}, "notes_on_the_results": {"notes": ["Within 1.5 eV of the Fermi level the density of states, per eV and atom and averaged over about 0.1 eV, is highest (1.95) at −1.35 eV. It stays above half of that from −1.78 to −0.63 eV, which reaches beyond those 1.5 eV. Within 1.5 eV of the Fermi level it is lowest (0.17) at +0.25 eV."]}, "run_times": {"this_property": ["Our DFT code, r²SCAN single point with density of states (6 atoms, 768 k-points, 4,950-point k-mesh for the density of states, spin-polarised): 31 s on 16 vCPUs (AMD EPYC)."]}}